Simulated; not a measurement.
{"formula": "TlIO4", "space_group": "I4_1/a", "property": "lattice thermal conductivity", "of": {"temperature_K": 600}, "method": {"name": "the phonons' Boltzmann equation with three-phonon, four-phonon and isotope scattering, and wave-like tunnelling between branches, on forces from r²SCAN", "program": "The DFT code, phono3py 4.13 and FourPhonon 1.3, with our own scripts for the force constants", "known_error": "In our tests near 300 K, some in PBEsol, crystals that were too anharmonic for this method or had imaginary modes came out at 0.3 to 4 times the measured value."}, "notes": ["The crystal is taken as perfectly ordered, and any mixing of its elements on one kind of site, as in a solid solution, would usually lower the conductivity, and greatly if their masses differ widely.", "Wavevectors q are in the reciprocal axes of the conventional cell.", "The vibrations are calculated without spin–orbit coupling, which can shift them with such heavy atoms.", "The remaining notes are on the crystal's structure and ground state.", "The gap in r²SCAN is typically 20 to 30% too narrow, by our tests."], "caution": "Some of these results are doubtful; see the notes after them.", "values": {"conductivity_W_per_m_K": null}, "structure": {"origin_choice": 2, "cell": {"a": 5.906, "c": 12.682}, "sites": [["Tl", "4a", 0, 0.25, 0.125], ["I", "4b", 0, 0.25, 0.625], ["O", "16f", 0.1291, 0.0372, 0.7043]], "relaxed_in": "r²SCAN", "starting_structure": "a calculated one from the Materials Project"}, "ground_state": {"method": "r²SCAN", "program": "dft", "energy_above_hull_meV_per_atom": 140, "magnetic_order": "none"}, "notes_on_the_results": {"notes": ["The conductivity isn't settled, since at 600 K the calculated widths of its phonons are on average 20.2% of their frequencies, counting none as over 100%, and we trust this perturbation theory only up to 8%. Without four-phonon scattering, whose calculated rates are unsure once they are so high, the mean width would be 7.6%. The fitted force constants give no imaginary phonon.", "The solution itself came to 0.58 W/(m K), as a mean over directions. That and the figures below may be far off, and count as no values. In our tests, crystals that were too anharmonic mostly came out at 0.4 to 0.9 times their measured conductivities, but CuI at 4 times. The force constants were fitted to the forces in 118 randomly displaced supercells, with Born charges found by perturbation theory with r²SCAN.", "By direction, the solution came to 0.59 W/(m K) in the plane of a and b, and 0.56 along c.", "The heat capacity is 2.09 MJ/(m³ K). In displacements as large as classical thermal motion's, the cubic forces are 24% of the harmonic ones. The strongest bonds set that figure, which says little of a loosely held atom. Over all the modes, most of which carry little heat, the phonons' widths are on average 20.2% of their frequencies, and would be 7.6% without four-phonon scattering. Four-phonon collisions make 35% of the scattering of those that carry the heat.", "Half of the heat is carried by phonons below 24 cm⁻¹, and nine tenths below 113, in a spectrum that reaches 854 and whose widest gap runs from 316 to 775. Half is carried by free paths of over 3.3 nm, in modes that hold 0.94% of the heat capacity. Half is carried by phonons that are faster than 1.3 km/s, and half by those that live longer than 2.2 ps. These medians follow whichever modes still carry the heat, so more scattering can raise them.", "By frequency, in steps of 50 cm⁻¹ from zero, the shares of the heat are 81, 8, 3, 0, 1 and 5%, with 2% above 300. By branch, counted from the lowest at each wavevector, the first 6 carry 28, 21, 23, 1, 4 and 7%, and the other 30 together 15%.", "These are the 8 modes with the largest shares of the heat on this mesh of 810 wavevectors, each with its number of equivalent wavevectors, its frequency, speed and lifetime, and their joint share: branch 3 at q = (1/9, 0, 0), ×4, 15 cm⁻¹, 2.5 km/s, 11 ps, 6.1%; branch 3 at q = (1/9, 0, 1/5), ×8, 20 cm⁻¹, 2.4 km/s, 4.6 ps, 3.8%; branch 2 at q = (1/9, 0, 0), ×4, 9 cm⁻¹, 1.9 km/s, 9.5 ps, 3.0%; branch 1 at q = (1/9, 1/9, 0), ×4, 7 cm⁻¹, 1.5 km/s, 15 ps, 2.6%; branch 3 at q = (0, 0, 1/5), ×2, 12 cm⁻¹, 2.4 km/s, 12 ps, 2.3%; branch 1 at q = (1/9, 1/9, 1/5), ×8, 10 cm⁻¹, 1.4 km/s, 7.8 ps, 2.1%; branch 3 at q = (1/9, 1/9, 1/5), ×8, 26 cm⁻¹, 2.4 km/s, 2.8 ps, 2.0%; branch 2 at q = (1/9, 0, 1/5), ×8, 12 cm⁻¹, 1.5 km/s, 6.4 ps, 2.0%. The modes nearest Γ also stand for the longer waves that the mesh misses, so their shares, and those of the lowest frequencies, depend on the mesh. The four-phonon rates are sampled at random, so the lifetime and share of a mode that is scattered mostly that way can be far off.", "It would be 29% higher without four-phonon scattering, the same with one isotope of each element, and the same by relaxation times. Tunnelling between modes gives 65% of it, or 0.38 W/(m K), which is left out of the shares of the heat above. Our own correction for the longest sound waves, which phono3py's mesh samples poorly, gives 4% of the conductivity. In grains of 100 nm, whose walls scatter every phonon, it is 0.57 W/(m K), or 98% as much. That includes 0.38 W/(m K) of tunnelling, which was calculated again with the walls' scattering added to the modes' widths. Of the heat in those grains, tunnelling aside, half is carried below 26 cm⁻¹ and nine tenths below 125, and the lowest three branches carry 70%. With tunnelling, the conductivity within such a grain is 0.57 W/(m K) along a, 0.57 along b and 0.55 along c. Tunnelling isn't calculated again for the mean values without four-phonon scattering and with one isotope of each element, but is held at 0.38 W/(m K).", "By the fitted force constants, the lowest optical mode at Γ is 43 cm⁻¹, moving the atoms mostly along c, with 74% of its kinetic energy on Tl and 19% on I; and the lowest mode of the waves that double the cell, at the zone-boundary point q = (0, 0, 1), is 27 cm⁻¹, moving the atoms mostly perpendicular to c, with 61% of its kinetic energy on Tl, 24% on I and 15% on O. Under 40 cm⁻¹ the fit can be off by tens of cm⁻¹, and can hide a weak instability. A mode can be low because its atoms are heavy, so these shares needn't show which atom is held most loosely.", "At 600 K its phonons are strongly damped. Heat then also shifts their frequencies, which is left out, and can change the value by a third or more.", "A separate calculation of its harmonic spectrum, by frozen waves, found no imaginary mode at its own wavevectors."]}, "run_times": {"this_property": ["Drawing of randomly displaced supercells: 2 s on 4 vCPUs (Intel Xeon).", "r²SCAN single point, 84 runs: from 5 s (48 atoms, 2×2×2 k-mesh) to 16 s (60 atoms, 9 k-points) on 16 vCPUs, summing to 14 min.", "r²SCAN single point, 38 runs: from 11 s (36 atoms, 4 k-points) to 22 s (48 atoms, 6 k-points) on 4 vCPUs (AMD EPYC), summing to 10 min.", "r²SCAN DFPT permittivity and Born charges with their ground state (12 atoms, 75 k-points, further k-points of its own for the field's response): 14 s on 16 vCPUs (AMD EPYC).", "phono3py and FourPhonon, phonon Boltzmann transport with three-phonon scattering and randomly sampled four-phonon processes, after a fit of force constants to given forces (12 atoms, 810 three-phonon q-points): 4.2 min on 16 vCPUs (AMD EPYC).", "Together these used 5.5 vCPU-hours."]}}